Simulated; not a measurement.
{"formula": "La5GaSe8", "space_group": "I-4", "property": "lattice thermal conductivity", "of": {"temperature_K": 600}, "method": {"name": "the phonons' Boltzmann equation with three-phonon, four-phonon and isotope scattering, and wave-like tunnelling between branches, on forces from r²SCAN+rVV10", "program": "The DFT code, phono3py 4.13 and FourPhonon 1.3, with our own scripts for the force constants", "known_error": "In our tests near 300 K, some in PBEsol, crystals that were too anharmonic for this method or had imaginary modes came out at 0.3 to 4 times the measured value."}, "notes": ["The crystal is taken as perfectly ordered, and any mixing of its elements on one kind of site, as in a solid solution, would usually lower the conductivity, and greatly if their masses differ widely.", "An element's sites are numbered in the order in which the structure lists them.", "Wavevectors q are in the reciprocal axes of the conventional cell.", "The remaining notes are on the crystal's structure and ground state.", "The gap in r²SCAN+rVV10 is typically 20 to 30% too narrow, by our tests."], "caution": "Some of these results are doubtful; see the notes after them.", "structure": {"cell": {"a": 9.078, "c": 9.039}, "sites": [["La", "2a", 0, 0, 0], ["La", "8g", 0.1309, 0.2482, 0.6206], ["Ga", "2c", 0, 0.5, 0.25], ["Se", "8g", 0.0747, 0.1718, 0.2983], ["Se", "8g", 0.0754, 0.321, 0.9409]], "relaxed_in": "r²SCAN+rVV10", "starting_structure": "a calculated one from the Alexandria database"}, "values": {"conductivity_W_per_m_K": null}, "ground_state": {"method": "r²SCAN+rVV10", "program": "dft", "energy_above_hull_meV_per_atom": 37, "magnetic_order": "none"}, "notes_on_the_results": {"notes": ["The conductivity isn't settled, since at 600 K the calculated widths of its phonons are on average 11.3% of their frequencies, and we trust this perturbation theory only up to 8%. Without four-phonon scattering, whose calculated rates are unsure once they are so high, the mean width would be 4.7%. The fitted force constants give no imaginary phonon.", "The solution itself came to 0.53 W/(m K), as a mean over directions. That and the figures below may be far off, and count as no values. In our tests, crystals that were too anharmonic mostly came out at 0.4 to 0.9 times their measured conductivities, but CuI at 4 times. The force constants were fitted to the forces in 100 randomly displaced supercells, with Born charges found by perturbation theory with r²SCAN.", "By direction, the solution came to 0.51 W/(m K) in the plane of a and b, and 0.56 along c.", "The heat capacity is 1.55 MJ/(m³ K). In displacements as large as classical thermal motion's, the cubic forces are 23% of the harmonic ones. The strongest bonds set that figure, which says little of a loosely held atom. Over all the modes, most of which carry little heat, the phonons' widths are on average 11.3% of their frequencies, and would be 4.7% without four-phonon scattering. Four-phonon collisions make 31% of the scattering of those that carry the heat.", "Half of the heat is carried by phonons below 30 cm⁻¹, and nine tenths below 141, in a spectrum that reaches 207. Half is carried by free paths of over 4.1 nm, in modes that hold 0.64% of the heat capacity. Half is carried by phonons that are faster than 1.9 km/s, and half by those that live longer than 1.9 ps. These medians follow whichever modes still carry the heat, so more scattering can raise them.", "By frequency, in steps of 20 cm⁻¹ from zero, the shares of the heat are 21, 36, 5, 9, 8, 4, 7, 4 and 3%, with 3% above 180. By branch, counted from the lowest at each wavevector, the first 6 carry 20, 25, 16, 1, 0 and 1%, and the other 36 together 37%.", "These are the 8 modes with the largest shares of the heat on this mesh of 686 wavevectors, each with its number of equivalent wavevectors, its frequency, speed and lifetime, and their joint share: branch 3 at q = (1/7, 0, 0), ×4, 23 cm⁻¹, 4.2 km/s, 5.5 ps, 4.7%; branch 2 at q = (1/7, 0, 0), ×4, 11 cm⁻¹, 2.0 km/s, 25 ps, 4.5%; branch 3 at q = (1/7, 0, 1/7), ×8, 30 cm⁻¹, 3.8 km/s, 3.1 ps, 3.7%; branch 2 at q = (1/7, 0, 1/7), ×8, 19 cm⁻¹, 2.4 km/s, 7.0 ps, 3.4%; branch 1 at q = (1/7, 0, 1/7), ×8, 14 cm⁻¹, 1.9 km/s, 9.8 ps, 3.0%; branch 1 at q = (1/7, 0, 0), ×4, 10 cm⁻¹, 1.9 km/s, 16 ps, 2.8%; branch 3 at q = (0, 0, 1/7), ×2, 23 cm⁻¹, 4.3 km/s, 6.2 ps, 2.8%; branch 3 at q = (1/7, 1/7, 0), ×4, 29 cm⁻¹, 3.8 km/s, 4.0 ps, 2.4%. The modes nearest Γ also stand for the longer waves that the mesh misses, so their shares, and those of the lowest frequencies, depend on the mesh. The four-phonon rates are sampled at random, so the lifetime and share of a mode that is scattered mostly that way can be far off.", "It would be 31% higher without four-phonon scattering, the same with one isotope of each element, and the same by relaxation times, which treat every collision as resisting the flow. Tunnelling between modes gives 53% of it, or 0.28 W/(m K), which is left out of the shares of the heat above. Our own correction for the longest sound waves, which phono3py's mesh samples poorly, gives 7% of the conductivity. In grains of 100 nm, whose walls scatter every phonon, it is 0.50 W/(m K), or 94% as much. That includes 0.28 W/(m K) of tunnelling, which was calculated again with the walls' scattering added to the modes' widths. Of the heat in those grains, tunnelling aside, half is carried below 35 cm⁻¹ and nine tenths below 147, and the lowest three branches carry 56%. With tunnelling, the conductivity within such a grain is 0.49 W/(m K) along a, 0.49 along b and 0.53 along c. Tunnelling isn't calculated again for the mean values without four-phonon scattering and with one isotope of each element, but is held at 0.28 W/(m K).", "By the fitted force constants, the lowest optical mode at Γ is 43 cm⁻¹, moving the atoms mostly along c, with 84% of its kinetic energy on Ga and 11% on La; and the lowest mode of the waves that double the cell, at q = (1/2, 1/2, 0), is 40 cm⁻¹, with 44% of its kinetic energy on La (34% on La2), 33% on Se (17% on Se1 and 16% on Se2) and 23% on Ga. A mode can be low because its atoms are heavy, so these shares needn't show which atom is held most loosely.", "At 600 K its phonons are strongly damped. Heat then also shifts their frequencies, which is left out, and can change the value by a third or more.", "A separate calculation of its harmonic spectrum, by frozen waves, found no imaginary mode at its own wavevectors."]}, "run_times": {"this_property": ["Drawing of randomly displaced supercells: 1 s on 4 vCPUs (AMD EPYC).", "r²SCAN+rVV10 single point, 104 runs: from 13 s (56 atoms, 4 k-points) to 83 s (70 atoms, 2×2×2 k-mesh) on 16 vCPUs (Intel Xeon), summing to 58 min.", "r²SCAN DFPT permittivity and Born charges with their ground state (14 atoms, 45 k-points, further k-points of its own for the field's response): 50 s on 16 vCPUs (Intel Xeon).", "phono3py and FourPhonon, phonon Boltzmann transport with three-phonon scattering and randomly sampled four-phonon processes, after a fit of force constants to given forces (14 atoms, 686 three-phonon q-points): 3.6 min on 16 vCPUs (AMD EPYC).", "Together these used 17 vCPU-hours."]}}